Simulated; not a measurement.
{"material": "amorphous Sc₀.₆Ga₀.₄O₁.₅ on monolayer WSe₂", "family": "amorphous insulators on monolayer channels", "design": {"channel": "WSe2", "host": "Sc", "guest": "Ga", "share": 0.4, "nitrogen": 0}, "what": "one periodic stack of amorphous Sc₀.₆Ga₀.₄O₁.₅ and monolayer WSe₂, with two interfaces", "formula": "Ga21Sc31W12H8O82Se24", "method": "A stack is periodic, with one perfect trigonal prismatic sheet of 12 formula units between the two faces of a film of the insulator. The film was melted and quenched alone by the learned potential PET-MAD, with every mass set to 25 u, and four hydrogens on each face, which extra anions balance (two H₂O in an oxide). Restraints kept it within 21 Å, the anions apart, and each hydrogen on an anion near its face. That potential, with D3's dispersion, laid the sheet on the film and set the stack's height. Then r²SCAN+rVV10 relaxed its atoms for up to about eight steps at Γ, and r²SCAN at one other k-point lined up the sheet and the film's middle by the potentials at their atoms. The insulator's edges are medians over 6 cells of the glass alone, which PET-MAD quenched and r²SCAN relaxed. They are from PBE0 with 1/ε∞ of exact exchange, in one snapshot of PET-MAD's zero-point and 300 K vibrations. The sheet is cut from the 2H crystal, as r²SCAN+rVV10 relaxes that. Its edges are the free sheet's in HSE06, each moved as spin–orbit coupling moves r²SCAN's. The code is our DFT code, but for the crystal, the spin–orbit shifts and the glass's ε∞, which are VASP's.", "check_against_measurements": {"summary": "This method failed its check, against 20 barriers for holes by photoemission on MoS₂ and WS₂ of one or more layers. A change of insulator was 1.31 eV off (root mean square), where 0.5 was allowed and predicting no change gives 1.28. The values were 1.0 eV off, and the worst, one each of TiO₂ and ZnO, 2.5 eV. Three changes of channel on silica were 0.95 eV off, against 0.57. Six conduction edges by internal photoemission were from 0.4 eV too low to 1.4 eV too high. These figures are from before hydrogen was tethered to the anions in the melt. The channel's gap, which the barrier for electrons subtracts, is unchecked, as are the density, the permittivity and the bonds.", "properties": {}}, "caveats": ["The barriers rest on the dipoles of the film's faces, which the potential and the assumed amount of hydrogen set, and the standard errors leave that out. The potential feels no long-range field, and nothing keeps a film unpolarised. So a stack's barriers are for the film's middle, between faces whose own can differ by 2 eV. An insulator that is grown on a sheet may meet it quite differently, and its screening of the sheet's gap isn't included.", "A stack has a gap if r²SCAN gives it over 0.3 eV at its one k-point. The others are averaged in, and the mean is unsound if they are the majority.", "By our own rule, a cell is partly crystallised if its cations' strongest Bragg peak is over half a perfect crystal's. Glassy ones have 0.15 to 0.4 of it, and some lie between.", "The hybrid's gaps of these glasses can miss those of real films by about 2 eV either way. Silica's is 9.9 eV against a measured 8.9 (Afanas'ev and Stesmans, 2000).", "The quick quench leaves defects in some films, such as molecules of water, or silicon with under four anions."], "this_stack": {"electron_barrier_ev": 1.211, "hole_barrier_ev": 2.451, "r2scan_gap_at_one_k_point_ev": 2.26}, "mean_of_all_stacks": {"electron_barrier_ev": 1.123, "hole_barrier_ev": 2.538, "percent_with_a_gap": 100.0}, "partly_crystallised": false, "strongest_bragg_peak_of_the_cations": 0.306, "closest_pair_across_without_hydrogen": {"atoms": "Se–O", "angstrom": 2.79}, "hydrogens_on_no_anion": 0, "oxygens_with_two_or_more_hydrogens": 1, "quench_ps": 15.0, "structure_from_learned_potential": {"lattice_angstrom": [[11.424, 0.0, 0.0], [-5.712, 9.894, 0.0], [0.0, 0.0, 24.702]], "sites_fractional": [["W", 0.1515, 0.6495, 0.0742], ["Se", 0.818, 0.3139, 0.0067], ["Se", 0.8175, 0.3141, 0.1409], ["W", 0.3179, 0.9804, 0.0737], ["Se", 0.9849, 0.6479, 0.0064], ["Se", 0.9837, 0.6478, 0.1413], ["W", 0.151, 0.1467, 0.0734], ["Se", 0.8182, 0.814, 0.006], ["Se", 0.817, 0.8137, 0.1404], ["W", 0.3181, 0.4802, 0.0729], ["Se", 0.9851, 0.1477, 0.006], ["Se", 0.9848, 0.147, 0.1409], ["W", 0.4843, 0.8139, 0.0735], ["Se", 0.1507, 0.4825, 0.008], ["Se", 0.152, 0.4809, 0.1408], ["W", 0.4853, 0.3139, 0.0733], ["Se", 0.1516, 0.9801, 0.006], ["Se", 0.1513, 0.9809, 0.141], ["W", 0.651, 0.6466, 0.0731], ["Se", 0.318, 0.313, 0.0062], ["Se", 0.3183, 0.3142, 0.1404], ["W", 0.8185, 0.9813, 0.0733], ["Se", 0.4849, 0.6478, 0.0059], ["Se", 0.4832, 0.645, 0.1394], ["W", 0.6509, 0.1472, 0.0734], ["Se", 0.3181, 0.8142, 0.0064], ["Se", 0.3191, 0.8145, 0.1416], ["W", 0.8179, 0.4812, 0.0737], ["Se", 0.4843, 0.1465, 0.0059], ["Se", 0.4849, 0.1476, 0.1408], ["W", 0.985, 0.8143, 0.0735], ["Se", 0.6518, 0.4806, 0.0058], ["Se", 0.651, 0.481, 0.1408], ["W", 0.9843, 0.3133, 0.0739], ["Se", 0.6513, 0.9804, 0.0061], ["Se", 0.6516, 0.9809, 0.1403], ["O", 0.854, 0.108, 0.6061], ["O", 0.0459, 0.8341, 0.5395], ["Sc", 0.5815, 0.8021, 0.394], ["O", 0.9785, 0.7532, 0.8364], ["Sc", 0.8119, 0.1757, 0.3973], ["O", 0.5818, 0.0915, 0.4907], ["O", 0.3251, 0.6189, 0.6296], ["O", 0.2946, 0.6086, 0.7938], ["O", 0.3219, 0.8874, 0.5752], ["Sc", 0.4271, 0.4585, 0.7156], ["O", 0.4492, 0.5029, 0.5346], ["O", 0.0959, 0.6249, 0.6945], ["O", 0.8198, 0.5987, 0.6072], ["Ga", 0.7508, 0.68, 0.4356], ["Sc", 0.2791, 0.1727, 0.6525], ["O", 0.9068, 0.5455, 0.4964], ["Ga", 0.4676, 0.009, 0.6406], ["O", 0.7832, 0.3859, 0.681], ["O", 0.5657, 0.627, 0.4325], ["Ga", 0.6796, 0.3637, 0.3374], ["Ga", 0.859, 0.9804, 0.4665], ["Sc", 0.5445, 0.4777, 0.5973], ["O", 0.2457, 0.8338, 0.7632], ["O", 0.0014, 0.2532, 0.3701], ["O", 0.6856, 0.9012, 0.683], ["O", 0.1991, 0.7805, 0.4627], ["O", 0.7729, 0.8934, 0.5293], ["Sc", 0.3055, 0.1766, 0.7982], ["Sc", 0.2879, 0.4345, 0.4932], ["Sc", 0.5632, 0.7046, 0.5171], ["Ga", 0.6261, 0.8214, 0.7507], ["O", 0.3194, 0.3112, 0.4409], ["O", 0.4488, 0.0528, 0.3826], ["O", 0.2865, 0.7951, 0.8723], ["Sc", 0.5068, 0.1668, 0.544], ["O", 0.8277, 0.7866, 0.2967], ["Sc", 0.5927, 0.2967, 0.7324], ["Sc", 0.4544, 0.987, 0.7585], ["O", 0.379, 0.2506, 0.7226], ["Sc", 0.7971, 0.5717, 0.689], ["O", 0.2584, 0.3361, 0.3367], ["O", 0.1895, 0.9466, 0.6647], ["O", 0.36, 0.0841, 0.4817], ["Sc", 0.2904, 0.6579, 0.7138], ["O", 0.0342, 0.572, 0.807], ["O", 0.8372, 0.3467, 0.5708], ["Sc", 0.1607, 0.4414, 0.3414], ["O", 0.7822, 0.3344, 0.3904], ["Ga", 0.7846, 0.4732, 0.5534], ["O", 0.2015, 0.2801, 0.7974], ["O", 0.4768, 0.6487, 0.8713], ["O", 0.3635, 0.3799, 0.634], ["O", 0.2812, 0.5066, 0.4093], ["O", 0.6317, 0.6834, 0.6036], ["O", 0.5337, 0.8817, 0.7949], ["Ga", 0.4018, 0.7476, 0.8422], ["O", 0.1306, 0.3384, 0.5525], ["O", 0.5621, 0.8619, 0.4687], ["Sc", 0.9533, 0.8848, 0.7798], ["O", 0.4156, 0.1346, 0.6183], ["O", 0.9434, 0.9349, 0.6178], ["Sc", 0.9512, 0.4485, 0.7313], ["O", 0.3716, 0.7819, 0.3915], ["Sc", 0.0319, 0.1198, 0.5743], ["Sc", 0.4365, 0.4764, 0.3767], ["O", 0.0422, 0.0857, 0.4798], ["O", 0.519, 0.8243, 0.5748], ["O", 0.2358, 0.4436, 0.7132], ["O", 0.8549, 0.6333, 0.3943], ["Ga", 0.4514, 0.7208, 0.278], ["O", 0.4012, 0.319, 0.8772], ["Sc", 0.7886, 0.2352, 0.6388], ["O", 0.8267, 0.1234, 0.4715], ["O", 0.1124, 0.1955, 0.651], ["O", 0.1917, 0.0591, 0.4001], ["O", 0.6151, 0.197, 0.2954], ["O", 0.4211, 0.8742, 0.2865], ["Ga", 0.1906, 0.9328, 0.5916], ["Sc", 0.3118, 0.4619, 0.8307], ["Ga", 0.5352, 0.0207, 0.3271], ["O", 0.6961, 0.5517, 0.8709], ["Sc", 0.1931, 0.4029, 0.6353], ["Sc", 0.2374, 0.7454, 0.3258], ["O", 0.7956, 0.4956, 0.2932], ["O", 0.0967, 0.5807, 0.3661], ["Ga", 0.5377, 0.7568, 0.6415], ["Sc", 0.6734, 0.0116, 0.5353], ["O", 0.5087, 0.656, 0.3345], ["Ga", 0.8781, 0.6666, 0.318], ["O", 0.0704, 0.473, 0.4598], ["O", 0.4148, 0.8619, 0.6849], ["O", 0.0711, 0.771, 0.3043], ["O", 0.7974, 0.858, 0.411], ["Sc", 0.0607, 0.2458, 0.7386], ["O", 0.9349, 0.0387, 0.735], ["Sc", 0.0134, 0.4211, 0.5342], ["Ga", 0.071, 0.6962, 0.5159], ["O", 0.533, 0.3592, 0.3691], ["Ga", 0.6125, 0.628, 0.8367], ["O", 0.1197, 0.6096, 0.566], ["Ga", 0.2422, 0.6388, 0.4381], ["O", 0.7802, 0.4746, 0.7684], ["Ga", 0.8444, 0.5661, 0.8346], ["Ga", 0.8681, 0.0031, 0.6649], ["O", 0.493, 0.6705, 0.7113], ["Sc", 0.1601, 0.0021, 0.4823], ["O", 0.9592, 0.3128, 0.786], ["O", 0.5987, 0.7933, 0.235], ["Ga", 0.3161, 0.7174, 0.5709], ["Ga", 0.1443, 0.7563, 0.8272], ["O", 0.6, 0.4729, 0.6842], ["O", 0.8754, 0.4419, 0.8824], ["O", 0.4796, 0.1576, 0.7931], ["Sc", 0.1454, 0.2047, 0.3963], ["O", 0.6142, 0.0982, 0.5943], ["O", 0.1433, 0.4206, 0.8843], ["O", 0.6689, 0.0022, 0.3606], ["O", 0.1954, 0.0891, 0.5642], ["O", 0.9812, 0.3263, 0.6778], ["O", 0.5829, 0.1266, 0.7017], ["O", 0.6014, 0.3672, 0.5495], ["O", 0.7439, 0.6556, 0.5078], ["Sc", 0.8311, 0.7708, 0.5737], ["O", 0.264, 0.6055, 0.2858], ["O", 0.7298, 0.7779, 0.7939], ["Sc", 0.9358, 0.5104, 0.4161], ["Sc", 0.426, 0.9399, 0.4516], ["Ga", 0.0082, 0.4226, 0.8448], ["O", 0.3328, 0.6383, 0.5042], ["Sc", 0.3936, 0.184, 0.4098], ["O", 0.1459, 0.005, 0.7921], ["O", 0.9421, 0.7583, 0.7204], ["O", 0.4819, 0.486, 0.7931], ["Ga", 0.1188, 0.7965, 0.708], ["H", 0.0823, 0.8558, 0.2916], ["H", 0.8294, 0.838, 0.3282], ["H", 0.6652, 0.7759, 0.2523], ["H", 0.6582, 0.2128, 0.2605], ["H", 0.1508, 0.4553, 0.921], ["H", 0.8087, 0.3802, 0.9077], ["H", 0.3787, 0.2948, 0.9152], ["H", 0.5005, 0.3762, 0.8757]]}, "structure_after_r2scan": {"lattice_angstrom": [[11.424, 0.0, 0.0], [-5.712, 9.894, 0.0], [0.0, 0.0, 24.702]], "sites_fractional": [["W", 0.086, 0.6282, 0.0746], ["Se", 0.7526, 0.2929, 0.007], ["Se", 0.752, 0.2927, 0.1418], ["W", 0.2532, 0.9601, 0.0739], ["Se", 0.92, 0.6261, 0.0058], ["Se", 0.9192, 0.6279, 0.142], ["W", 0.086, 0.1262, 0.0738], ["Se", 0.7526, 0.793, 0.0054], ["Se", 0.7553, 0.7934, 0.1402], ["W", 0.253, 0.4602, 0.0742], ["Se", 0.9197, 0.1269, 0.0062], ["Se", 0.9191, 0.1252, 0.1417], ["W", 0.419, 0.7931, 0.0742], ["Se", 0.0852, 0.4611, 0.0081], ["Se", 0.0861, 0.4601, 0.142], ["W", 0.4203, 0.2936, 0.0742], ["Se", 0.0873, 0.9605, 0.0058], ["Se", 0.0856, 0.9592, 0.1412], ["W", 0.5863, 0.6272, 0.0737], ["Se", 0.253, 0.2934, 0.0066], ["Se", 0.2528, 0.293, 0.1416], ["W", 0.7529, 0.9596, 0.0736], ["Se", 0.4187, 0.6268, 0.0062], ["Se", 0.419, 0.6257, 0.1413], ["W", 0.5855, 0.1256, 0.0739], ["Se", 0.2524, 0.7932, 0.0064], ["Se", 0.253, 0.7941, 0.1422], ["W", 0.7535, 0.4609, 0.0742], ["Se", 0.4196, 0.1267, 0.0063], ["Se", 0.4197, 0.1265, 0.1418], ["W", 0.9202, 0.793, 0.0728], ["Se", 0.587, 0.4605, 0.0065], ["Se", 0.5867, 0.4612, 0.1418], ["W", 0.9191, 0.2922, 0.0745], ["Se", 0.5852, 0.959, 0.0061], ["Se", 0.5867, 0.9597, 0.1416], ["O", 0.8706, 0.1148, 0.6029], ["O", 0.0631, 0.8394, 0.5396], ["Sc", 0.5992, 0.8067, 0.394], ["O", 0.9962, 0.7604, 0.836], ["Sc", 0.8299, 0.1798, 0.397], ["O", 0.5992, 0.096, 0.4912], ["O", 0.3441, 0.6267, 0.6295], ["O", 0.3143, 0.6142, 0.7946], ["O", 0.339, 0.8944, 0.5746], ["Sc", 0.4407, 0.4637, 0.7169], ["O", 0.4607, 0.5071, 0.5349], ["O", 0.112, 0.6299, 0.6952], ["O", 0.8344, 0.6036, 0.6073], ["Ga", 0.7683, 0.6827, 0.437], ["Sc", 0.2944, 0.178, 0.6533], ["O", 0.9313, 0.5504, 0.4951], ["Ga", 0.4852, 0.0162, 0.6415], ["O", 0.7974, 0.3897, 0.6817], ["O", 0.5843, 0.633, 0.4345], ["Ga", 0.6978, 0.3681, 0.3381], ["Ga", 0.8759, 0.9827, 0.4663], ["Sc", 0.5572, 0.4813, 0.5978], ["O", 0.2599, 0.8399, 0.7637], ["O", 0.0198, 0.2583, 0.3705], ["O", 0.7018, 0.9068, 0.6818], ["O", 0.2167, 0.7858, 0.4619], ["O", 0.7838, 0.8881, 0.527], ["Sc", 0.3219, 0.1843, 0.7994], ["Sc", 0.2999, 0.4396, 0.4923], ["Sc", 0.5726, 0.7082, 0.5171], ["Ga", 0.6428, 0.8287, 0.7498], ["O", 0.335, 0.3157, 0.4414], ["O", 0.4688, 0.0587, 0.3827], ["O", 0.3047, 0.8014, 0.8724], ["Sc", 0.5247, 0.1724, 0.5445], ["O", 0.841, 0.7879, 0.2943], ["Sc", 0.6064, 0.3025, 0.733], ["Sc", 0.4677, 0.9927, 0.7593], ["O", 0.3935, 0.2561, 0.7231], ["Sc", 0.8118, 0.5765, 0.689], ["O", 0.2782, 0.3413, 0.3373], ["O", 0.2035, 0.9514, 0.6647], ["O", 0.3785, 0.0899, 0.4819], ["Sc", 0.307, 0.6634, 0.7147], ["O", 0.0514, 0.5771, 0.8077], ["O", 0.8477, 0.3585, 0.5689], ["Sc", 0.1799, 0.4453, 0.3409], ["O", 0.8016, 0.3397, 0.3907], ["Ga", 0.7962, 0.4904, 0.5477], ["O", 0.2233, 0.2933, 0.797], ["O", 0.4981, 0.6585, 0.872], ["O", 0.3773, 0.3852, 0.6349], ["O", 0.3005, 0.5126, 0.4087], ["O", 0.6458, 0.6876, 0.6029], ["O", 0.5498, 0.888, 0.7941], ["Ga", 0.4214, 0.7552, 0.8425], ["O", 0.1447, 0.3454, 0.5524], ["O", 0.5782, 0.8674, 0.4683], ["Sc", 0.9687, 0.8911, 0.7792], ["O", 0.4305, 0.1398, 0.6183], ["O", 0.9585, 0.9425, 0.6162], ["Sc", 0.9663, 0.453, 0.7316], ["O", 0.39, 0.7876, 0.3908], ["Sc", 0.0516, 0.1303, 0.5731], ["Sc", 0.4547, 0.481, 0.3776], ["O", 0.059, 0.0898, 0.4795], ["O", 0.5357, 0.8313, 0.5745], ["O", 0.2498, 0.4512, 0.7125], ["O", 0.872, 0.6373, 0.3943], ["Ga", 0.4662, 0.719, 0.278], ["O", 0.4208, 0.3288, 0.8795], ["Sc", 0.8075, 0.2473, 0.6363], ["O", 0.8423, 0.1241, 0.4711], ["O", 0.128, 0.2023, 0.6506], ["O", 0.2114, 0.0644, 0.4005], ["O", 0.6357, 0.202, 0.2961], ["O", 0.4415, 0.8765, 0.2865], ["Ga", 0.2078, 0.9393, 0.5917], ["Sc", 0.3314, 0.4701, 0.8342], ["Ga", 0.5531, 0.0244, 0.3268], ["O", 0.7136, 0.5577, 0.8709], ["Sc", 0.21, 0.4109, 0.6345], ["Sc", 0.256, 0.7512, 0.3245], ["O", 0.8133, 0.5003, 0.2939], ["O", 0.1203, 0.5887, 0.3672], ["Ga", 0.5526, 0.7613, 0.6414], ["Sc", 0.6903, 0.0161, 0.5353], ["O", 0.526, 0.6596, 0.3355], ["Ga", 0.8946, 0.6719, 0.3181], ["O", 0.0908, 0.4761, 0.4596], ["O", 0.4291, 0.8673, 0.6853], ["O", 0.0872, 0.7749, 0.3044], ["O", 0.8148, 0.8594, 0.4113], ["Sc", 0.0788, 0.253, 0.7384], ["O", 0.9507, 0.0455, 0.7335], ["Sc", 0.0252, 0.4277, 0.5337], ["Ga", 0.0916, 0.7039, 0.5161], ["O", 0.552, 0.3647, 0.3702], ["Ga", 0.6319, 0.636, 0.8364], ["O", 0.1385, 0.6157, 0.5659], ["Ga", 0.2592, 0.6439, 0.4366], ["O", 0.798, 0.4829, 0.7682], ["Ga", 0.8623, 0.5732, 0.8346], ["Ga", 0.8842, 0.0116, 0.6635], ["O", 0.5096, 0.6759, 0.7115], ["Sc", 0.179, 0.0079, 0.4827], ["O", 0.9768, 0.3188, 0.7861], ["O", 0.6059, 0.777, 0.2322], ["Ga", 0.3333, 0.7247, 0.5707], ["Ga", 0.1611, 0.761, 0.8278], ["O", 0.6139, 0.4775, 0.6847], ["O", 0.8875, 0.4438, 0.8819], ["O", 0.4943, 0.1643, 0.7941], ["Sc", 0.1626, 0.208, 0.3961], ["O", 0.6311, 0.1037, 0.5948], ["O", 0.1593, 0.4282, 0.8853], ["O", 0.6869, 0.0061, 0.3607], ["O", 0.2116, 0.0945, 0.5641], ["O", 0.996, 0.3314, 0.677], ["O", 0.5923, 0.131, 0.7025], ["O", 0.6137, 0.3724, 0.5492], ["O", 0.7658, 0.6466, 0.5088], ["Sc", 0.8464, 0.776, 0.5741], ["O", 0.2802, 0.6077, 0.286], ["O", 0.7469, 0.7854, 0.7929], ["Sc", 0.9567, 0.5167, 0.4152], ["Sc", 0.443, 0.9437, 0.4514], ["Ga", 0.0227, 0.4267, 0.8453], ["O", 0.3508, 0.6464, 0.5035], ["Sc", 0.4124, 0.1896, 0.4101], ["O", 0.1605, 0.0152, 0.7911], ["O", 0.9578, 0.7639, 0.7199], ["O", 0.4994, 0.4914, 0.7943], ["Ga", 0.1341, 0.8012, 0.7081], ["H", 0.0999, 0.8587, 0.2894], ["H", 0.8438, 0.8435, 0.3245], ["H", 0.6752, 0.7659, 0.2507], ["H", 0.6721, 0.2186, 0.2598], ["H", 0.1612, 0.4601, 0.9218], ["H", 0.8141, 0.3815, 0.9048], ["H", 0.4023, 0.3001, 0.917], ["H", 0.52, 0.3857, 0.8763]]}, "definitions": "The barrier for holes is the channel's valence edge less the insulator's, and that for electrons is the insulator's conduction edge less the channel's. By our own rule, the glass's valence edge passes over one filled level for every 20 anions, which in oxides usually puts it 0.2 to 0.7 eV under the highest, and with nitrogen can put it further. Its conduction edge passes over up to as many empty levels that are spread over fewer than ten atoms.", "run_times": ["r²SCAN and HSE06 on the channel in our DFT code, 2 runs (3 to 12 atoms): 24 to 45 s each on 16 vCPUs (AMD EPYC, Intel Xeon).", "melt, quench and vibrations of the glass with PET-MAD, 6 runs (115 atoms): 1,354 to 2,599 s each on 4 vCPUs (AMD EPYC, Intel Xeon).", "r²SCAN relaxation of the glass in our DFT code, 6 runs (115 atoms): 100 to 635 s each on 16 vCPUs (AMD EPYC, Intel Xeon).", "levels of the glass in our DFT code, once with HSE06 and twice with dielectric-dependent PBE0, 6 runs (115 atoms): 388 to 642 s each on 16 vCPUs (AMD EPYC).", "melt and quench of the film with PET-MAD, 16 runs (142 atoms): 1,538 to 1,865 s each on 4 vCPUs (AMD EPYC, Intel Xeon).", "relaxation of the sheet on the film with PET-MAD and D3, 16 runs (178 atoms): 248 to 851 s each on 4 vCPUs (AMD EPYC, Intel Xeon).", "r²SCAN+rVV10 relaxation of the stack in our DFT code, 16 runs (178 atoms): 82 to 169 s each on 16 vCPUs (AMD EPYC, Intel Xeon)."]}